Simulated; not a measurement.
{"formula": "BiBr3", "space_group": "C2/m", "property": "lattice thermal conductivity", "of": {"temperature_K": 300}, "method": {"name": "the phonons' Boltzmann equation with three-phonon, four-phonon and isotope scattering, and wave-like tunnelling between branches, on forces from r²SCAN+rVV10", "program": "The DFT code, phono3py 4.13 and FourPhonon 1.3, with our own scripts for the force constants", "known_error": "Our test against measurement left out runs that failed such a check."}, "notes": ["An element's sites are numbered in the order in which the structure lists them.", "Wavevectors q are in the reciprocal axes of the conventional cell. After ≡ comes the shortest equivalent one.", "The vibrations are calculated without spin–orbit coupling, which can shift them with such heavy atoms.", "The remaining notes are on the crystal's structure and ground state.", "Without spin–orbit coupling, the gap in r²SCAN+rVV10 of a compound of Pb, Bi or Po can be far wider than the real one, as it is in PbTe and Bi₂Te₃.", "With spin–orbit coupling a gap in r²SCAN+rVV10 is usually too narrow, so it needn't be nearer the real one than the gap without."], "caution": "Some of these results are doubtful; see the notes after them.", "values": {"conductivity_W_per_m_K": null}, "structure": {"cell": {"a": 7.133, "b": 12.35, "c": 6.825, "beta": 110.19}, "sites": [["Bi", "4g", 0, 0.1664, 0], ["Br", "4i", 0.2428, 0, 0.2622], ["Br", "8j", 0.2463, 0.1697, 0.7439]], "relaxed_in": "r²SCAN+rVV10", "starting_structure": "a calculated one from the Materials Project"}, "ground_state": {"method": "r²SCAN+rVV10", "program": "dft", "energy_above_hull_meV_per_atom": 0, "magnetic_order": "none"}, "notes_on_the_results": {"notes": ["The conductivity isn't settled, since much of the heat would pass by tunnelling between modes, which this method overestimates in a crystal of weakly bound layers, chains or molecules.", "The solution itself came to 0.46 W/(m K), as a mean over directions. That and the figures below may be far off, and count as no values. The force constants were fitted to the forces in 178 randomly displaced supercells, with Born charges found by perturbation theory with r²SCAN.", "By direction, the solution came to 0.55 W/(m K) along a, 0.51 along b and 0.36 along c, and its principal values are 0.33, 0.51 and 0.55. The lowest lies along the normal to a and b. The lowest isn't settled, since much of it is tunnelling between modes, which this method overestimates across weakly bound layers or chains.", "The heat capacity is 1.15 MJ/(m³ K). In displacements as large as classical thermal motion's, the cubic forces are 23% of the harmonic ones. The strongest bonds set that figure, which says little of a loosely held atom. Over all the modes, most of which carry little heat, the phonons' widths are on average 5.7% of their frequencies. Four-phonon collisions make 21% of the scattering of those that carry the heat.", "Half of the heat is carried by phonons below 22 cm⁻¹, and nine tenths below 136, in a spectrum that reaches 188 and whose widest gap runs from 76 to 95. Half is carried by free paths of over 5.1 nm, in modes that hold 2.8% of the heat capacity. Half is carried by phonons that are faster than 0.97 km/s, and half by those that live longer than 5.1 ps. These medians follow whichever modes still carry the heat, so more scattering can raise them.", "By frequency, in steps of 20 cm⁻¹ from zero, the shares of the heat are 44, 27, 10, 2, 0, 4, 3 and 5%, with 4% above 160. By branch, counted from the lowest at each wavevector, the first 6 carry 20, 22, 22, 5, 2 and 2%, and the other 18 together 26%.", "These are the 8 modes with the largest shares of the heat on this mesh of 1,210 wavevectors, each with its number of equivalent wavevectors, its frequency, speed and lifetime, and their joint share: branch 3 at q = (0, 1/5, 0), ×2, 11 cm⁻¹, 2.0 km/s, 30 ps, 1.8%; branch 3 at q = (1/11, 1/5, 0), ×4, 14 cm⁻¹, 1.9 km/s, 19 ps, 1.5%; branch 3 at q = (1/11, 0, 0), ×2, 9 cm⁻¹, 2.0 km/s, 35 ps, 1.5%; branch 3 at q = (0, 0, 1/11), ×2, 9 cm⁻¹, 1.9 km/s, 32 ps, 1.4%; branch 3 at q = (1/11, 0, −1/11), ×2, 10 cm⁻¹, 1.9 km/s, 25 ps, 1.1%; branch 2 at q = (0, 1/5, 1/11), ×4, 9 cm⁻¹, 1.2 km/s, 34 ps, 1.1%; branch 3 at q = (0, 1/5, 1/11), ×4, 13 cm⁻¹, 1.8 km/s, 14 ps, 1.0%; branch 2 at q = (1/11, 0, 0), ×2, 5 cm⁻¹, 1.1 km/s, 74 ps, 1.0%. The modes nearest Γ also stand for the longer waves that the mesh misses, so their shares, and those of the lowest frequencies, depend on the mesh. The four-phonon rates are sampled at random, so the lifetime and share of a mode that is scattered mostly that way can be far off.", "It would be 22% higher without four-phonon scattering, the same with one isotope of each element, and the same by relaxation times, which treat every collision as resisting the flow. Tunnelling between modes gives 24% of it, or 0.11 W/(m K), which is left out of the shares of the heat above. Our own correction for the longest sound waves, which phono3py's mesh samples poorly, gives 7% of the conductivity. In grains of 100 nm, whose walls scatter every phonon, it is 0.42 W/(m K), or 91% as much. That includes 0.11 W/(m K) of tunnelling, which was calculated again with the walls' scattering added to the modes' widths. Of the heat in those grains, tunnelling aside, half is carried below 24 cm⁻¹ and nine tenths below 143, and the lowest three branches carry 60%. Tunnelling isn't calculated again for the mean values without four-phonon scattering and with one isotope of each element, but is held at 0.11 W/(m K).", "By the fitted force constants, the lowest optical mode at Γ is 35 cm⁻¹, with 57% of its kinetic energy on Bi and 43% on Br (33% on Br2 and 10% on Br1); and the lowest mode of the waves that double the cell, at the zone-boundary point q = (1, 0, 0) ≡ (0, 1, 0), is 12 cm⁻¹, with 63% of its kinetic energy on Br (58% on Br2) and 37% on Bi. Under 40 cm⁻¹ the fit can be off by tens of cm⁻¹, and can hide a weak instability. A mode can be low because its atoms are heavy, so these shares needn't show which atom is held most loosely.", "At 300 K its phonons are strongly damped. Heat then also shifts their frequencies, which is left out, and can change the value by a third or more.", "A separate calculation of its harmonic spectrum, by frozen waves, found no imaginary mode at its own wavevectors."]}, "run_times": {"this_property": ["Drawing of randomly displaced supercells: 1 s on 4 vCPUs (Intel Xeon).", "r²SCAN+rVV10 single point, 56 runs: from 6 s (40 atoms, 4 k-points) to 14 s (40 atoms, 9 k-points) on 16 vCPUs (AMD EPYC), summing to 8.3 min.", "r²SCAN+rVV10 single point, 126 runs: from 9 s (24 atoms, 2 k-points) to 22 s (32 atoms, 4 k-points) on 4 vCPUs (AMD EPYC), summing to 31 min.", "r²SCAN DFPT permittivity and Born charges with their ground state (8 atoms, 36 k-points, further k-points of its own for the field's response): 13 s on 16 vCPUs (AMD EPYC).", "phono3py and FourPhonon, phonon Boltzmann transport with three-phonon scattering and randomly sampled four-phonon processes, after a fit of force constants to given forces (8 atoms, 1,210 three-phonon q-points): 6.6 min on 16 vCPUs (Intel Xeon).", "Together these used 6.1 vCPU-hours."]}}